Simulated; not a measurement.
{"formula": "LiTaO3", "space_group": "R3c", "property": "a dopant's or impurity's charge states, levels and formation energy", "of": {"defect": "Cu on Li's site"}, "series": ["Guests on Li's site in LiTaO3 (R3c)", "Cu on Li's site in different crystals"], "results": {"r²SCAN": {"method": {"name": "r²SCAN supercell at one k-point, searched from several starting structures in PBEsol, corrected for its size, and set against HSE06's band edges, with the energies of the states that are stable or nearly so from a larger supercell of 190 atoms", "program": "VASP 6.6.1 for the supercells and the alignment of the band edges, and our DFT code for the host's permittivities, gap in HSE06 and competing phases, with our own scripts for the search, the relaxations and the size correction", "known_error": "As it's run here, against 45 measured levels of 3d metals on a site (19 in Si or Ge), this method was 0.21 eV off on average, or 17% of the gap (101% at worst), and mostly too high, where guessing mid-gap is 24% off. Any that it didn't find in the gap (8) count as at its edge. That missed our pass mark, since it often mistook the change from one guest to another. As it's run here, 30 levels of 3d metals were 0.19 eV from measured ones on average, or 22% of their mean depth, and mostly too high. Any that it didn't find in the gap (1) count as at its edge. The tests of the method as it's run here weren't blind: the calculation, and our rules for which values count, were refined after results on those cases had been seen, though nothing was fitted to them. With earlier builds and no larger supercell, a blind test passed our mark on 28 levels of Ti to Cu, nearly all in tetrahedral semiconductors, whose depths were 0.18 eV from measured ones on average (21% of the mean depth), though both in gaps of over 3.5 eV were 0.8 eV too high. Formation energies were checked only for 8 interstitial 3d metals in Si, and were 0.43 eV (16%) from measured ones on average, and mostly too low.", "formation_energies": "They are VASP's, all lowered by 0.08 eV, which is our DFT code's difference from it on single points at a charge of +1, each with its own elements. That is because VASP's PAW files here are lighter. At a charge of +4 the shifted energy still lies about 0.12 eV above our DFT code's."}, "values": {"host_band_gap_in_HSE06_eV": 5.44, "stable_charges": [4, 3, 2, 1, 0], "further_charges_may_be_stable": true, "transition_levels": [{"charges": "+4/+3", "above_valence_band_eV": 0.54, "below_conduction_band_eV": 4.9}, {"charges": "+3/+2", "above_valence_band_eV": 0.69, "below_conduction_band_eV": 4.75}, {"charges": "+2/+1", "above_valence_band_eV": 1.94, "below_conduction_band_eV": 3.49}, {"charges": "+1/0", "above_valence_band_eV": 2.94, "below_conduction_band_eV": 2.5}], "formation_energy_with_fermi_level_at_valence_band_top_eV": {"+4": -5.63, "+3": -5.09, "+2": -4.4, "+1": -2.46, "0": 0.48}, "formation_energy_with_fermi_level_in_mid_gap_eV": 0.26, "growth_for_these_energies": {"favours_the_defect": "most", "chemical_potentials_from_elements_at_0_K_eV": {"Cu": 0.0, "Li": -3.07}, "in_equilibrium_with": ["elemental Cu", "solid CuO from the Materials Project", "solid LiTa₃O₈ from the Materials Project"]}, "unpaired_electrons": {"+4": 0, "+3": 1, "+2": 2, "+1": 1, "0": 0}, "capture_of_a_carrier": {"charge_before": 0, "captures": "hole", "zero_phonon_line_eV": 2.94, "relaxation_energy_eV": 1.17, "mean_phonon_energy_meV": 46, "huang_rhys_factor": 25.4, "classical_barrier_to_nonradiative_capture_eV": 0.67, "emission_peak_if_radiative_eV": 1.77, "emission_width_at_300_K_eV": 0.65}}, "bader_charges": {"method": "Bader's partition of r²SCAN's density in our DFT code, on VASP's structures and spins, in units of e. They are usually much smaller than formal charges.", "by_the_cell's_charge": {"+4": {"guest": 1.55, "atom_that_it_replaces": 0.91, "nearest_neighbours": [{"element": "O", "count": 6, "mean_charge": -1.1, "in_the_perfect_crystal": -1.32}]}, "+3": {"guest": 1.5, "atom_that_it_replaces": 0.91, "nearest_neighbours": [{"element": "O", "count": 6, "mean_charge": -1.17, "in_the_perfect_crystal": -1.32}]}, "+2": {"guest": 1.46, "atom_that_it_replaces": 0.91, "nearest_neighbours": [{"element": "O", "count": 6, "mean_charge": -1.24, "in_the_perfect_crystal": -1.32}]}, "+1": {"guest": 1.25, "atom_that_it_replaces": 0.91, "nearest_neighbours": [{"element": "O", "count": 6, "mean_charge": -1.29, "in_the_perfect_crystal": -1.32}]}, "0": {"guest": 0.8, "atom_that_it_replaces": 0.91, "nearest_neighbours": [{"element": "O", "count": 3, "mean_charge": -1.29, "in_the_perfect_crystal": -1.32}]}}}, "second_code": {"method": "Our DFT code repeated the stable states in r²SCAN as single points on VASP's structures and spins, with its own PAW files and its own energies of the elements. It then searched each for a lower electronic state, with the spin free and the atoms held. The structures, the band edges, any change in a larger supercell and any hydrogen-like estimate are taken from the first calculation, so those aren't checked.", "levels_above_valence_band": {"(+4/+3)": {"VASP_eV": 0.54, "dft_eV": 0.57, "difference_as_percent_of_the_gap": 0.7}, "(+3/+2)": {"VASP_eV": 0.69, "dft_eV": 0.72, "difference_as_percent_of_the_gap": 0.6}, "(+2/+1)": {"VASP_eV": 1.94, "dft_eV": 2.0, "difference_as_percent_of_the_gap": 1.0}, "(+1/0)": {"VASP_eV": 2.94, "dft_eV": 3.01, "difference_as_percent_of_the_gap": 1.3}}, "formation_energy_from_the_elements_in_mid_gap": {"VASP_eV": 3.42, "dft_eV": 3.34, "difference_as_percent": -2.4}, "search_by_charge": {"+4": "It found no state more than 0.05 eV lower.", "+3": "It found no state more than 0.05 eV lower.", "+2": "It found no state more than 0.05 eV lower.", "+1": "It found no state more than 0.05 eV lower.", "0": "It found no state more than 0.05 eV lower."}}, "g0w0": {"method": "Our DFT code ran G₀W₀ from r²SCAN, without spin–orbit coupling, on the host's own cell, with a k-mesh of 3×3×3, and on the defect's closed shells, with the supercell's 80 sites and one k-point. A closed shell's quasiparticle gives the level with the atoms held, and our own code corrects that for the cell's size, taking its charge as a point. VASP's energy of the relaxation that follows is added where an electron leaves, and subtracted where one arrives. A level that takes several electrons at once is the mean of its steps. These levels weren't converged in the cell's size or checked against measurements, and a d or f level can depend strongly on the functional from which G₀W₀ starts.", "host's_gap_eV": 5.8, "levels": {"(+4/+3)": {"r²SCAN's_level_as_percent_of_HSE06's_gap": 10, "doubt": "Our DFT code warned of this quasiparticle, or it mixes several of r²SCAN's orbitals.", "G₀W₀'s_level_above_its_valence_band_eV": 0.41, "as_percent_of_its_gap": 7, "steps": [{"from_charge": 4, "to_charge": 3, "G₀W₀'s_level_with_the_atoms_held_eV": 1.03, "r²SCAN's_relaxation_energy_eV": 0.66, "change_in_a_larger_supercell_eV": 0.04}]}, "(+1/0)": {"r²SCAN's_level_as_percent_of_HSE06's_gap": 54, "G₀W₀'s_level_above_its_valence_band_eV": 3.81, "as_percent_of_its_gap": 66, "steps": [{"from_charge": 0, "to_charge": 1, "G₀W₀'s_level_with_the_atoms_held_eV": 2.66, "r²SCAN's_relaxation_energy_eV": 1.17, "change_in_a_larger_supercell_eV": -0.01}]}}}}, "HSE06": {"method": {"name": "HSE06 supercell at one k-point, with the atoms relaxed from where r²SCAN left them after a search in PBEsol, and also from where the other hybrid did, and corrected for its size, with r²SCAN's changes of energy in a larger supercell of 190 atoms", "program": "Our DFT code, after the semilocal runs in VASP 6.6.1, with our own scripts for the search, the relaxations and the size correction", "known_error": "As it's run here, against 45 measured levels of 3d metals on a site (19 in Si or Ge), this method was 0.18 eV off on average, or 16% of the gap (101% at worst), where guessing mid-gap is 24% off. Any that it didn't find in the gap (7) count as at its edge. That missed our pass mark, since it often mistook the change from one guest to another. As it's run here, 30 levels of 3d metals were 0.18 eV from measured ones on average, or 21% of their mean depth. Any that it didn't find in the gap (5) count as at its edge. The tests of the method as it's run here weren't blind: the calculation, and our rules for which values count, were refined after results on those cases had been seen, though nothing was fitted to them."}, "values": {"host_band_gap_eV": 5.43, "stable_charges": [4, 2, 1, 0], "transition_levels": [{"charges": "+4/+2", "above_valence_band_eV": 0.33, "below_conduction_band_eV": 5.09}, {"charges": "+2/+1", "above_valence_band_eV": 1.46, "below_conduction_band_eV": 3.96}, {"charges": "+1/0", "above_valence_band_eV": 3.1, "below_conduction_band_eV": 2.33}], "capture_of_a_carrier": {"charge_before": 0, "captures": "hole", "zero_phonon_line_eV": 3.1, "relaxation_energy_eV": 1.36, "mean_phonon_energy_meV": 52, "huang_rhys_factor": 26.2, "classical_barrier_to_nonradiative_capture_eV": 0.56, "emission_peak_if_radiative_eV": 1.74, "emission_width_at_300_K_eV": 0.71}}}, "DD-RSH-CAM": {"method": {"name": "DD-RSH-CAM supercell at one k-point, with the atoms relaxed from where r²SCAN left them after a search in PBEsol, and also from where the other hybrid did, and corrected for its size, with r²SCAN's changes of energy in a larger supercell of 190 atoms", "program": "Our DFT code, after the semilocal runs in VASP 6.6.1, with our own scripts for the search, the relaxations and the size correction", "known_error": "As it's run here, against 42 measured levels of 3d metals on a site (19 in Si or Ge), this method was 0.23 eV off on average, or 19% of the gap (89% at worst), where guessing mid-gap is 24% off. Any that it didn't find in the gap (7) count as at its edge. That missed our pass mark, since it often mistook the change from one guest to another. It gave no value for 3 more. As it's run here, 27 levels of 3d metals were 0.44 eV from measured ones on average, or 51% of their mean depth. We count that as a miss. Any that it didn't find in the gap (7) count as at its edge. It gave no value for 3 more, which may be the harder ones. The tests of the method as it's run here weren't blind: the calculation, and our rules for which values count, were refined after results on those cases had been seen, though nothing was fitted to them."}, "values": {"host_band_gap_eV": 6.54, "stable_charges": [4, 3, 2, 1, 0], "further_charges_may_be_stable": true, "transition_levels": [{"charges": "+4/+3", "above_valence_band_eV": 0.77, "below_conduction_band_eV": 5.77}, {"charges": "+3/+2", "above_valence_band_eV": 1.1, "below_conduction_band_eV": 5.45}, {"charges": "+2/+1", "above_valence_band_eV": 1.74, "below_conduction_band_eV": 4.8}, {"charges": "+1/0", "above_valence_band_eV": 4.84, "below_conduction_band_eV": 1.71}]}}}, "formation_energy_from_the_elements_in_mid_gap": {"about": "The guest comes from its element at 0 K, and any atom that it replaces returns to its own, so no compound limits their chemical potentials. The Fermi level is in the middle of HSE06's gap, and each method has its own lowest charge there. The elements have r²SCAN's structures and magnetic orders in each method, but for weak moments and moves worth under 0.05 eV, and any change that r²SCAN found in a larger supercell is added in each. Unless it's noted otherwise, the r²SCAN and rev-vdW-DF2 values are VASP's, shifted by our DFT code's difference from it on single points in r²SCAN. The HSE06 value comes from the same code and supercells as its levels, with no dispersion forces. The rev-vdW-DF2 value comes from single points in VASP on r²SCAN's structures and spins, at each charge within 0.5 eV of the lowest in r²SCAN. HSE06's and rev-vdW-DF2's formation energies haven't been checked against measurements. The charge in mid-gap is +1 in r²SCAN, +1 in HSE06, 0 in rev-vdW-DF2.", "r²SCAN": {"program": "VASP, shifted towards our DFT code", "charge": 1, "energy_eV": 3.34}, "HSE06": {"program": "our DFT code", "charge": 1, "energy_eV": 3.0, "by_charge_with_fermi_level_at_valence_band_top_eV": {"+4": -1.84, "+2": -1.18, "+1": 0.29, "0": 3.39}}, "rev-vdW-DF2": {"program": "VASP, shifted towards our DFT code", "charge": 0, "energy_eV": 3.53}, "agreement": {"on_the_sign": "they agree", "spread_eV": 0.53, "spread_as_percent_of_the_mean_size": 16}}, "explaining_quantities": {"about": "These are for the first supercell, and the charges that came out stable, except those whose energy is only an estimate. Each functional relaxes from the last one's structure, and stops once it's predicted to gain under 8 meV more (16 in r²SCAN, after its first step), so distances may be a few hundredths of an Å off its own minimum, or still the last one's. One k-point can split bonds that should be equal, by as much as 6% for a soft centre in a narrow gap, and so a splitting of that size doesn't show a real distortion. A guest's move off its site may be false too. Orbitals are Kohn–Sham ones at the supercell's one k-point, which misses the band edges, and count from that functional's own valence-band top with no correction for the cell's charge, so they aren't transition levels. The nearest atoms needn't all be bonded.", "host_band_edges_on_r²SCAN's_structure_with_the_mean_potentials_aligned": {"r²SCAN": {"valence_band_top_eV": 0.0, "conduction_band_bottom_eV": 4.33}, "HSE06": {"valence_band_top_eV": -0.72, "conduction_band_bottom_eV": 4.71}}, "host_static_permittivity_in_r²SCAN_principal_values": [34.2, 39.5, 39.5], "r²SCAN": {"moments_and_shares": "within VASP's atomic spheres", "nearest_atoms_of_the_replaced_atom_Å": {"O": [2.03, 2.03, 2.03, 2.27, 2.28, 2.28]}, "by_charge": {"+4": {"nearest_atoms_Å": {"O": [1.92, 1.94, 1.95, 1.95]}, "guest_off_its_site_Å": 0.3, "largest_move_of_a_host_atom_Å": 0.21, "the_cell's_moment_μB": 0, "highest_filled_orbital": {"eV": -0.06, "percent_on_the_guest": 0}, "lowest_empty_orbital": {"eV": 0.28, "percent_on_the_guest": 33}}, "+3": {"nearest_atoms_Å": {"O": [1.9, 1.92, 1.97, 1.99, 2.02, 2.03]}, "guest_off_its_site_Å": 0.25, "largest_move_of_a_host_atom_Å": 0.21, "the_cell's_moment_μB": 1, "moment_on_the_guest_μB": 0.46, "highest_filled_orbital": {"eV": -0.03, "percent_on_the_guest": 14}, "lowest_empty_orbital": {"eV": 0.38, "percent_on_the_guest": 34}}, "+2": {"nearest_atoms_Å": {"O": [2.01, 2.01, 2.02, 2.03, 2.03, 2.03]}, "guest_off_its_site_Å": 0.22, "largest_move_of_a_host_atom_Å": 0.11, "the_cell's_moment_μB": 2, "moment_on_the_guest_μB": 0.94, "highest_filled_orbital": {"eV": 0.02, "percent_on_the_guest": 17}, "lowest_empty_orbital": {"eV": 1.5, "percent_on_the_guest": 55}}, "+1": {"nearest_atoms_Å": {"O": [1.98, 2.03, 2.04, 2.12, 2.15, 2.31]}, "guest_off_its_site_Å": 0.12, "largest_move_of_a_host_atom_Å": 0.16, "the_cell's_moment_μB": 1, "moment_on_the_guest_μB": 0.68, "highest_filled_orbital": {"eV": 1.35, "percent_on_the_guest": 67}, "lowest_empty_orbital": {"eV": 2.27, "percent_on_the_guest": 71}}, "0": {"nearest_atoms_Å": {"O": [1.97, 1.98, 1.98, 2.78, 2.79, 2.81]}, "guest_off_its_site_Å": 0.57, "largest_move_of_a_host_atom_Å": 0.08, "the_cell's_moment_μB": 0, "highest_filled_orbital": {"eV": 2.44, "percent_on_the_guest": 86}, "lowest_empty_orbital": {"eV": 4.44, "percent_on_the_guest": 0}}}}, "HSE06": {"moments_and_shares": "Hirshfeld's and Voronoi's, in our DFT code", "nearest_atoms_of_the_replaced_atom_Å": {"O": [2.04, 2.04, 2.05, 2.28, 2.28, 2.29]}, "by_charge": {"+4": {"nearest_atoms_Å": {"O": [1.88, 1.89, 1.89, 2.04, 2.17]}, "guest_off_its_site_Å": 0.36, "largest_move_of_a_host_atom_Å": 0.27, "the_cell's_moment_μB": 2, "moment_on_the_guest_μB": 0.36, "highest_filled_orbital": {"eV": -0.08, "percent_on_the_guest": 0}, "lowest_empty_orbital": {"eV": 1.78, "percent_on_the_guest": 36}}, "+2": {"nearest_atoms_Å": {"O": [2.0, 2.0, 2.0, 2.01, 2.01, 2.01]}, "guest_off_its_site_Å": 0.26, "largest_move_of_a_host_atom_Å": 0.14, "the_cell's_moment_μB": 2, "moment_on_the_guest_μB": 1.06, "highest_filled_orbital": {"eV": -0.07, "percent_on_the_guest": 1}, "lowest_empty_orbital": {"eV": 2.83, "percent_on_the_guest": 51}}, "+1": {"nearest_atoms_Å": {"O": [1.97, 2.04, 2.05, 2.13, 2.14, 2.31]}, "guest_off_its_site_Å": 0.12, "largest_move_of_a_host_atom_Å": 0.16, "the_cell's_moment_μB": 1, "moment_on_the_guest_μB": 0.77, "highest_filled_orbital": {"eV": 0.58, "percent_on_the_guest": 35}, "lowest_empty_orbital": {"eV": 4.21, "percent_on_the_guest": 70}}, "0": {"nearest_atoms_Å": {"O": [2.0, 2.01, 2.01, 2.78, 2.79, 2.81]}, "guest_off_its_site_Å": 0.56, "largest_move_of_a_host_atom_Å": 0.08, "the_cell's_moment_μB": 0, "highest_filled_orbital": {"eV": 2.1, "percent_on_the_guest": 79}, "lowest_empty_orbital": {"eV": 5.59, "percent_on_the_guest": 0}}}}, "DD-RSH-CAM": {"moments_and_shares": "Hirshfeld's and Voronoi's, in our DFT code", "nearest_atoms_of_the_replaced_atom_Å": {"O": [2.06, 2.06, 2.06, 2.28, 2.29, 2.3]}, "by_charge": {"+4": {"nearest_atoms_Å": {"O": [1.92, 1.95, 1.95, 1.99, 2.22]}, "guest_off_its_site_Å": 0.18, "largest_move_of_a_host_atom_Å": 0.3, "the_cell's_moment_μB": 0, "moment_on_the_guest_μB": 1.36, "highest_filled_orbital": {"eV": -0.06, "percent_on_the_guest": 0}, "lowest_empty_orbital": {"eV": 3.33, "percent_on_the_guest": 1}}, "+3": {"nearest_atoms_Å": {"O": [1.95, 1.96, 1.97, 1.98, 1.99, 2.0]}, "guest_off_its_site_Å": 0.25, "largest_move_of_a_host_atom_Å": 0.29, "the_cell's_moment_μB": 3, "moment_on_the_guest_μB": 1.34, "highest_filled_orbital": {"eV": -0.05, "percent_on_the_guest": 0}, "lowest_empty_orbital": {"eV": 3.34, "percent_on_the_guest": 1}}, "+2": {"nearest_atoms_Å": {"O": [1.98, 1.98, 1.98, 1.99, 1.99, 2.0]}, "guest_off_its_site_Å": 0.27, "largest_move_of_a_host_atom_Å": 0.18, "the_cell's_moment_μB": 2, "moment_on_the_guest_μB": 1.33, "highest_filled_orbital": {"eV": -0.07, "percent_on_the_guest": 0}, "lowest_empty_orbital": {"eV": 4.93, "percent_on_the_guest": 60}}, "+1": {"nearest_atoms_Å": {"O": [1.98, 2.05, 2.06, 2.12, 2.14, 2.29]}, "guest_off_its_site_Å": 0.12, "largest_move_of_a_host_atom_Å": 0.15, "the_cell's_moment_μB": 1, "moment_on_the_guest_μB": 0.89, "highest_filled_orbital": {"eV": 0.15, "percent_on_the_guest": 12}, "lowest_empty_orbital": {"eV": 6.71, "percent_on_the_guest": 1}}, "0": {"nearest_atoms_Å": {"O": [2.03, 2.04, 2.04, 2.76, 2.77, 2.79]}, "guest_off_its_site_Å": 0.54, "largest_move_of_a_host_atom_Å": 0.08, "the_cell's_moment_μB": 0, "highest_filled_orbital": {"eV": 1.54, "percent_on_the_guest": 74}, "lowest_empty_orbital": {"eV": 6.73, "percent_on_the_guest": 0}}}}}, "structure": {"host": {"relaxed_in": "r²SCAN", "relaxed_by": "our DFT code", "cell": {"a": 5.137, "c": 13.801}, "sites": [["Li", "6a", 0, 0, 0], ["Ta", "6a", 0, 0, 0.2171], ["O", "18b", 0.0471, 0.3436, 0.286]], "starting_structure": "a measured one from the Crystallography Open Database"}, "defect_in_r²SCAN": {"supercell_vectors_Å": [[5.137, -8.898, 0.0], [-5.137, -8.898, 0.0], [-5.137, -2.966, -9.201]], "the_16_nearest_atoms_from_the_guest_by_charge_Å": {"+4": [["O", 0.85, 1.18, 1.23], ["O", 0.6, -1.33, 1.24], ["O", -1.46, 0.15, 1.24], ["O", -0.87, -1.49, -0.88], ["O", 1.73, 0.01, -0.89], ["O", -0.87, 1.51, -0.88], ["Ta", -0.01, 0.0, 2.85], ["Ta", 2.71, 1.5, 0.33], ["Ta", -0.07, -3.09, 0.33], ["Ta", -2.66, 1.6, 0.34], ["O", 1.51, -2.81, -0.97], ["O", -3.2, 0.11, -0.97], ["O", 1.68, 2.73, -0.97], ["Li", 2.62, -1.48, 1.94], ["Ta", 0.06, 3.0, -1.95], ["Ta", -2.64, -1.43, -1.95]], "+3": [["O", -1.44, 0.14, 1.24], ["O", 1.72, 0.01, -0.85], ["O", 0.61, -1.35, 1.29], ["O", -0.91, 1.54, -0.87], ["O", 0.88, 1.23, 1.34], ["O", -0.91, -1.59, -0.87], ["Ta", 0.01, 0.0, 2.88], ["Ta", 2.66, 1.51, 0.41], ["Ta", -0.06, -3.08, 0.38], ["Ta", -2.66, 1.59, 0.37], ["O", 1.66, 2.74, -0.91], ["O", 1.52, -2.82, -0.92], ["O", -3.21, 0.09, -0.93], ["Ta", 0.04, 2.99, -1.9], ["Ta", 2.55, -1.56, -1.91], ["Ta", -2.62, -1.46, -1.89]], "+2": [["O", 1.82, 0.02, -0.85], ["O", -0.9, -1.59, -0.85], ["O", -0.93, 1.57, -0.85], ["O", 0.88, 1.23, 1.35], ["O", 0.62, -1.38, 1.35], ["O", -1.5, 0.16, 1.35], ["Ta", 0.0, 0.0, 2.87], ["Ta", 2.65, 1.5, 0.43], ["Ta", -0.03, -3.05, 0.43], ["Ta", -2.63, 1.55, 0.44], ["O", 1.54, -2.81, -0.89], ["O", -3.21, 0.08, -0.89], ["O", 1.66, 2.75, -0.89], ["Ta", 0.03, 2.98, -1.86], ["Ta", 2.56, -1.52, -1.86], ["Ta", -2.6, -1.46, -1.86]], "+1": [["O", -0.91, -1.58, -0.75], ["O", 0.84, 1.2, 1.4], ["O", -1.0, 1.61, -0.76], ["O", 1.96, 0.04, -0.81], ["O", 0.6, -1.42, 1.49], ["O", -1.65, 0.18, 1.61], ["Ta", -0.04, -0.02, 2.92], ["Ta", 2.61, 1.49, 0.53], ["Ta", -0.02, -3.02, 0.56], ["Ta", -2.64, 1.5, 0.59], ["O", 1.64, 2.75, -0.78], ["O", 1.55, -2.81, -0.77], ["O", -3.23, 0.06, -0.77], ["Ta", -0.01, 2.97, -1.74], ["Ta", -2.61, -1.47, -1.74], ["Ta", 2.57, -1.52, -1.76]], "0": [["O", 1.96, 0.07, -0.11], ["O", -1.06, 1.67, -0.1], ["O", -0.96, -1.73, -0.1], ["O", 0.64, -1.47, 2.27], ["O", 0.92, 1.31, 2.28], ["O", -1.63, 0.17, 2.28], ["O", 0.98, -1.33, -2.39], ["O", 0.62, 1.53, -2.4], ["O", -1.68, -0.21, -2.4], ["Ta", 2.56, -1.52, -1.07], ["Ta", -0.01, 2.99, -1.06], ["Ta", 2.53, 1.49, 1.27], ["O", 1.61, 2.76, -0.07], ["Ta", -2.63, -1.49, -1.06], ["O", 1.55, -2.81, -0.08], ["Ta", -0.02, -2.96, 1.27]]}}}, "notes": {"on all the methods": ["Charges from +4 to −2 were calculated, in a supercell of 80 atoms whose images lie 10.3 Å apart. There, at one mean-value k-point, away from Γ, VASP relaxed 99 defect structures with PBEsol, and then, with r²SCAN, the best at each charge that the defect held. A relaxation stops, often at its first step in the second functional, once it is predicted to gain under 4 meV more in the first or 8 meV in the second (16 after its first step), and that gain is counted. One that runs out of steps may have up to 50 meV left. The size correction (after Kumagai and Oba) uses a static permittivity of 34 to 39 by axis. Of the structures in PBEsol, 44 began from random distortions, at charges of +4, +3, +2, +1 and 0. Where PBEsol left other forms near the best there, the lowest few were relaxed in r²SCAN too. Last, ten in PBEsol began from the best structure of a nearby charge. That stage found no clearly lower state that is counted. Since the first supercell's size can decide between close structures, two more of them, at charges of +4 and +3, were relaxed in r²SCAN in a larger one too. For the charge +4 such a structure lies 0.13 eV (2% of HSE06's gap) below the earlier choice there, and 0.33 eV above it in the first supercell. It takes that one's place in both cells. For the charge +3 such a structure lies 0.25 eV (5% of HSE06's gap) below the earlier choice there, and 0.10 eV above it in the first supercell. It takes that one's place in both cells. A structure that was replaced didn't go on to the hybrids, in which it could be the lower.", "An electron that might trap itself beside it wasn't sought.", "Only the nearest neighbours are listed, so longer bonds may be left out.", "Every value leaves out spin–orbit coupling, which in r²SCAN narrows the host's gap by 0.12 eV (3%).", "The host was relaxed with its symmetry kept. On a coarser k-mesh that both codes took, VASP's gap with the supercell's PAW files differs from our DFT code's in HSE06 by −0.098 eV (−1.8%), and in DD-RSH-CAM by −0.198 eV (−3.0%). The conduction-band bottom is set by our DFT code's gap, so depths below it from VASP's cells would change by as much against VASP's own.", "DD-RSH-CAM's share of exact exchange comes from the electronic permittivity in r²SCAN, and wasn't made self-consistent. Fitted to the screening in the random-phase approximation on r²SCAN's bands, its inverse range is 1.42 Å⁻¹.", "The search can still miss a lower structure. In 91 settled defects of a random sample, twelve further random starting structures at each charge that they held lowered the least energy at some Fermi level by over 0.1 eV in 11, in r²SCAN's first supercell. The median of those falls was 0.4 eV (17% of the gap), and the largest 1.9 eV. Counting unstable charges too, 27 of 424 states fell by over 0.1 eV. This record's values include no such further random structures.", "To scale any error here, 0.1 eV is 1.8% of this crystal's gap in HSE06. The tests and other runs of ours that the methods' notes cite mostly used earlier builds of the programs."], "on r²SCAN": ["Aligned by the mean electrostatic potential, HSE06's valence-band top lies 0.72 eV below r²SCAN's, and its conduction-band bottom 0.38 eV above r²SCAN's, whose gap is 4.33 eV with the supercell's settings. Unless it is said below, a deep level stays put while those edges move, so its depth changes by that edge's shift.", "With r²SCAN, VASP also relaxed the states that are stable or nearly so in a larger supercell, of 190 atoms whose images lie 13.7 Å apart, and corrected them likewise. That changed their energies by −0.09 eV at +4, −0.05 eV at +3, −0.02 eV at +2, +0.01 eV at +1 and −0.01 eV at 0. The results include those changes, while the structures and the relaxation that follows a capture are the first cell's. Any other charge takes the change of the nearest one that was repeated, or of that one's earlier structure where the larger cell chose another. Counting from the valence-band top, and with the structures that the larger cell chose, the first cell alone gave (+4/+3) at 0.50 eV; (+3/+2) at 0.66 eV; (+2/+1) at 1.92 eV; (+1/0) at 2.95 eV.", "At a charge of 0, it has 3 O at 1.98 Å, where Li had 6 O at 2.04 to 2.28 Å (of which 3 O are now 2.78 to 2.81 Å away), and lies 0.6 Å off the site. At a charge of +1, with one unpaired electron and 68% of the atoms' spin on one Cu, it has 6 O at 1.98 to 2.31 Å, where Li had 6 O at 2.04 to 2.28 Å. At a charge of +2, with two unpaired electrons and 49% of the atoms' spin on one Cu, it has 6 O at 2.02 Å, where Li had 6 O at 2.04 to 2.28 Å. At a charge of +3, with one unpaired electron and 60% of the atoms' spin on one Cu and one O, it has 6 O at 1.90 to 2.03 Å, where Li had 6 O at 2.04 to 2.28 Å, and lies 0.3 Å off the site.", "At a charge of 0 the defect can capture a hole from the valence-band top, which frees 2.94 eV. The atoms then move, by 6.0 amu^½ Å in mass-weighted distance, and give 1.17 eV to phonons, so the emission peaks at 1.77 eV. Of that relaxation, 0.38 eV is the correction for the cell's size, mostly for the ions' polarisation beyond it. The motion and its forces are only those within the cell. By the forces that set off that motion, the phonons' mean energy is 46 meV, and so the Huang–Rhys factor is 25. That makes the band 0.54 eV wide at half its height in the cold, and 0.65 eV at 300 K. The two states' parabolas cross 0.67 eV up, which is the classical barrier to capture without light. Any error in HSE06's gap passes into these energies. Stiff modes rule the phonons' mean energy, so the Huang–Rhys factor is a lower bound. This isn't the light of a transition within Cu's own d or f shells, which wasn't calculated. The hole is taken from its band's edge, though by this method it first traps itself in this crystal, by 0.79 eV, which would lower the zero-phonon line by as much. In our tests of an earlier version of this method in GaN, emission peaks were 0.15 to 0.9 eV too low, or 4 to 26% of its gap.", "Where Cu has a partly filled d or f shell, its levels are less sure, since r²SCAN misplaces such a shell.", "O₂ is taken as no richer than at 1000 K and 1 bar, and all else is at 0 K. With the Fermi level less than 2.46 eV above the valence-band top its energy is below zero, so it would form until it had pushed the Fermi level back.", "The level (+4/+3) lies inside r²SCAN's own valence band, and would leave the gap if it moved with that edge to HSE06's. The level (+3/+2) lies inside r²SCAN's own valence band, and would leave the gap if it moved with that edge to HSE06's. By this method, the last hole at a charge of +4 and +3 is bound hardly more deeply, if at all, than one that traps itself in the perfect crystal, which gains 0.79 eV with its self-interaction avoided. So it may belong or pass to the host, and those charges may not be stable. The charge +3 is stable by only 0.08 eV, which is within this method's error, so it may not be stable at all. In such a compound of Ta, HSE06's gap may be too wide as well as too narrow, and the levels' depths err with it. The edges' error also passes into the formation energies of charged states, and of those with a shallow or localised carrier.", "The chemical potentials rest on energies at 0 K in r²SCAN, by our DFT code, of the elements, the host and any competing phases, each relaxed within its symmetry and searched for lower magnetic states in small cells. Those phases were picked from lists of known and predicted crystals by earlier calculations and learned potentials' estimates, so one may have been missed. Unmeasured cells that seem to be only the host with a little of the guest weren't counted.", "No charge more positive than +4 was calculated, though it may reach one, so a level may be missing, and the formation energy too high."], "on HSE06": ["Our DFT code then relaxed the perfect cell and seven of the defect's structures in HSE06, on the same lattice. The perfect cell's atoms moved by up to 0.02 Å, which gained 0.08 eV, and the defect's structures were given the same moves beforehand. The valence-band top and the gap of 5.43 eV are HSE06's by our DFT code for the crystal's own cell, whose atoms were relaxed likewise, but on a k-mesh and with its symmetry kept. That narrowed the gap by 0.01 eV.", "At each structure's end our DFT code searched for a lower electronic state, with the net spin free. The atoms were held in that search, so it can miss a state that is lower only once they have moved. At a charge of +4 the state that counts is that search's, with two unpaired electrons, and lies 0.04 eV below the state with no net spin from which the search began, which is part of its gain on relaxing.", "At a charge of +4 the defect was also relaxed from the structure and spin that it has in DD-RSH-CAM, which gave the state that counts, whose gain on relaxing is from there. At a charge of +3 the defect was also relaxed from the structure and spin that it has in DD-RSH-CAM, which gave no clearly lower state that it holds tightly.", "With r²SCAN, VASP also relaxed the states that are stable or nearly so in a larger supercell, of 190 atoms whose images lie 13.7 Å apart, and corrected them likewise. That changed their energies by −0.09 eV at +4, −0.05 eV at +3, −0.02 eV at +2, +0.01 eV at +1 and −0.01 eV at 0. HSE06 wasn't run in that cell, and its energies at those charges are given the same changes. Any other charge takes the change of the nearest one that was repeated, or of that one's earlier structure where the larger cell chose another.", "As the Fermi level rises through the gap, the defect's charge goes from +4 to +2, then +1, then 0. (+4/+2) lies 0.33 eV above the valence-band top and 5.09 eV below the conduction-band bottom. It takes more than one electron at once (negative U), and there the charge +3 lies 0.16 eV higher. (+2/+1) lies 1.46 eV above the valence-band top and 3.96 eV below the conduction-band bottom. (+1/0) lies 3.10 eV above the valence-band top and 2.33 eV below the conduction-band bottom. No negative state was found to be stable in the gap.", "Counting from the valence-band top, the study from r²SCAN's energies, in HSE06's gap of 5.44 eV on r²SCAN's structure, has (+4/+3) at 0.54 eV; (+3/+2) at 0.69 eV; (+2/+1) at 1.94 eV; (+1/0) at 2.94 eV.", "At a charge of 0, it has 3 O at 2.01 Å, where Li had 6 O at 2.05 to 2.29 Å (of which 3 O are now 2.78 to 2.81 Å away), and lies 0.6 Å off the site. At a charge of +1, with one unpaired electron and 77% of the atoms' spin on one Cu, it has 6 O at 1.97 to 2.31 Å, where Li had 6 O at 2.05 to 2.29 Å. At a charge of +2, with two unpaired electrons and 53% of the atoms' spin on one Cu, it has 6 O at 2.00 Å, where Li had 6 O at 2.05 to 2.29 Å, and lies 0.3 Å off the site.", "The defect's own relaxation in HSE06 gained 0.64 eV at +4, 0.08 eV at +3, 0.03 eV at +2, 0.01 eV at +1 and 0.01 eV at 0.", "At a charge of 0 the defect can capture a hole from the valence-band top, which frees 3.10 eV. The atoms then move, by 6.0 amu^½ Å in mass-weighted distance, and give 1.36 eV to phonons, so the emission peaks at 1.74 eV. Of that relaxation, 0.40 eV is the correction for the cell's size, mostly for the ions' polarisation beyond it. The motion and its forces are only those within the cell. By the forces that set off that motion, the phonons' mean energy is 52 meV, and so the Huang–Rhys factor is 26. That makes the band 0.62 eV wide at half its height in the cold, and 0.71 eV at 300 K. The two states' parabolas cross 0.56 eV up, which is the classical barrier to capture without light. Any error in HSE06's gap passes into these energies. Stiff modes rule the phonons' mean energy, so the Huang–Rhys factor is a lower bound. This isn't the light of a transition within Cu's own d or f shells, which wasn't calculated. This hybrid's light, as it's calculated here, wasn't checked against measurement.", "Where Cu has a partly filled d or f shell, its levels are less sure, since its starting structures and spins come from semilocal functionals, and a hybrid too can misplace such a shell.", "In the study in r²SCAN, the last hole at a charge of +4 is bound hardly more deeply, if at all, than one that traps itself in the perfect crystal, which gains 0.79 eV with its self-interaction avoided. So it may belong or pass to the host, and that charge may not be stable. In such a compound of Ta, HSE06's gap may be too wide as well as too narrow, and the levels' depths err with it.", "The search can miss holes that are trapped on separate anions, and the hybrid was given a further start for them only where its notes say so, on one choice of atoms. So a state with several holes may lie lower than any here, by some tenths of an eV or more, which would move or add levels on the valence band's side."], "on DD-RSH-CAM": ["Our DFT code then relaxed the perfect cell and seven of the defect's structures in DD-RSH-CAM, on the same lattice. The perfect cell's atoms moved by up to 0.04 Å, which gained 0.30 eV, and the defect's structures were given the same moves beforehand. The valence-band top and the gap of 6.54 eV are DD-RSH-CAM's by our DFT code for the crystal's own cell, whose atoms were relaxed likewise, but on a k-mesh and with its symmetry kept. That narrowed the gap by 0.01 eV. DD-RSH-CAM's share of exact exchange falls from 100% at short range to 22% at long range, which is the inverse of the crystal's electronic permittivity, and is half way between at 0.3 Å. Where a band edge is made of d levels whose shell isn't full, DD-RSH-CAM's gap can be far too wide: by 1 to 3 eV in the monoxides from MnO to NiO (Liu et al., 2020, J. Phys.: Condens. Matter 32, 015502). In our tests it is 0.7 eV too wide in TiO₂, whose shell is empty, and in LiCoO₂, whose cobalt has no moment, it is 6.5 eV where HSE06 gives 4.2.", "At each structure's end our DFT code searched for a lower electronic state, with the net spin free. The atoms were held in that search, so it can miss a state that is lower only once they have moved. At a charge of +4 the state that counts is that search's, with opposed moments and no net spin, and lies 2.09 eV below the state with no net spin from which the search began, which is part of its gain on relaxing. At a charge of +3 the state that counts is that search's, with three unpaired electrons, and lies 0.11 eV below the state with one unpaired electron from which the search began, which is part of its gain on relaxing.", "At a charge of +4 the defect was also relaxed from the structure and spin that it has in HSE06, which gave no clearly lower state that it holds tightly. At a charge of +3 the defect was also relaxed from the structure and spin that it has in HSE06, which gave no clearly lower state that it holds tightly.", "With r²SCAN, VASP also relaxed the states that are stable or nearly so in a larger supercell, of 190 atoms whose images lie 13.7 Å apart, and corrected them likewise. That changed their energies by −0.09 eV at +4, −0.05 eV at +3, −0.02 eV at +2, +0.01 eV at +1 and −0.01 eV at 0. DD-RSH-CAM wasn't run in that cell, and its energies at those charges are given the same changes. Any other charge takes the change of the nearest one that was repeated, or of that one's earlier structure where the larger cell chose another.", "As the Fermi level rises through the gap, the defect's charge goes from +4 to +3, then +2, then +1, then 0. (+4/+3) lies 0.77 eV above the valence-band top and 5.77 eV below the conduction-band bottom. (+3/+2) lies 1.10 eV above the valence-band top and 5.45 eV below the conduction-band bottom. (+2/+1) lies 1.74 eV above the valence-band top and 4.80 eV below the conduction-band bottom. (+1/0) lies 4.84 eV above the valence-band top and 1.71 eV below the conduction-band bottom. No negative state was found to be stable in the gap.", "Counting from the valence-band top, the study from r²SCAN's energies, in HSE06's gap of 5.4 eV, has (+4/+3) at 0.54 eV; (+3/+2) at 0.69 eV; (+2/+1) at 1.94 eV; (+1/0) at 2.94 eV. That puts (+4/+3) 4.90 eV, (+3/+2) 4.75 eV, (+2/+1) 3.49 eV and (+1/0) 2.50 eV below HSE06's conduction-band bottom.", "The defect's own relaxation in DD-RSH-CAM gained 2.37 eV at +4, 0.83 eV at +3, 0.16 eV at +2, 0.03 eV at +1 and 0.04 eV at 0.", "At a charge of +2 the defect can capture an electron from the conduction-band bottom, which frees 4.80 eV. The atoms then move, by 2.4 amu^½ Å in mass-weighted distance, and give 1.40 eV to phonons, so the emission peaks at 3.40 eV. Of that relaxation, 0.42 eV is the correction for the cell's size, mostly for the ions' polarisation beyond it. The motion and its forces are only those within the cell. By the forces that set off that motion, the phonons' mean energy is 71 meV, and so the Huang–Rhys factor is 20. That makes the band 0.74 eV wide at half its height in the cold, and 0.79 eV at 300 K. The two states' parabolas cross 2.1 eV up, which is the classical barrier to capture without light. Any error in DD-RSH-CAM's gap passes into these energies. Stiff modes rule the phonons' mean energy, so the Huang–Rhys factor is a lower bound. This isn't the light of a transition within Cu's own d or f shells, which wasn't calculated. This hybrid's light, as it's calculated here, wasn't checked against measurement.", "Where Cu has a partly filled d or f shell, its levels are less sure, since its starting structures and spins come from semilocal functionals, and a hybrid too can misplace such a shell.", "In the study in r²SCAN, the last hole at a charge of +4 and +3 is bound hardly more deeply, if at all, than one that traps itself in the perfect crystal, which gains 0.79 eV with its self-interaction avoided. So it may belong or pass to the host, and those charges may not be stable.", "The search can miss holes that are trapped on separate anions, and the hybrid was given a further start for them only where its notes say so, on one choice of atoms. So a state with several holes may lie lower than any here, by some tenths of an eV or more, which would move or add levels on the valence band's side.", "No charge more positive than +4 was calculated, though it may reach one, so a level may be missing, and the formation energy too high."]}, "run_times": ["HSE06 single point, with a search for lower states, in our DFT code, 2 runs (80 atoms): 482 to 2,571 s each on 8 vCPUs (AMD EPYC, Intel Xeon).", "HSE06 relaxation, with a search for lower states, in our DFT code, 8 runs (80 atoms): 239 to 10,618 s each on 8 vCPUs (AMD EPYC, Intel Xeon).", "HSE06 band edges of the host in our DFT code (10 atoms): 16 s on 16 vCPUs (AMD EPYC).", "HSE06 relaxation of the host's own cell in our DFT code (10 atoms): 72 s on 8 vCPUs (Intel Xeon).", "HSE06 band edges of the host in our DFT code (10 atoms): 183 s on 8 vCPUs (Intel Xeon).", "DD-RSH-CAM single point, with a search for lower states, in our DFT code, 2 runs (80 atoms): 613 to 2,858 s each on 8 vCPUs (AMD EPYC).", "DD-RSH-CAM relaxation, with a search for lower states, in our DFT code, 8 runs (80 atoms): 610 to 22,330 s each on 8 vCPUs (AMD EPYC, Intel Xeon).", "DD-RSH-CAM band edges of the host in our DFT code (10 atoms): 32 s on 16 vCPUs (AMD EPYC).", "DD-RSH-CAM relaxation of the host's own cell in our DFT code (10 atoms): 115 s on 8 vCPUs (AMD EPYC).", "DD-RSH-CAM band edges of the host in our DFT code (10 atoms): 120 s on 8 vCPUs (AMD EPYC).", "HSE06 single point of a reference in our DFT code, 2 runs (1 atoms): 10 to 38 s each on 8 vCPUs (AMD EPYC).", "r²SCAN single point, with a search for lower states, in our DFT code, 6 runs (80 atoms): 76 to 149 s each on 8 vCPUs (AMD EPYC, Intel Xeon).", "r²SCAN single point of a reference in our DFT code, 2 runs (1 atoms): 3 to 4 s each on 8 vCPUs (AMD EPYC).", "G₀W₀ of the host in our DFT code (10 atoms): 7 s on 16 vCPUs (AMD EPYC).", "G₀W₀ of a doped supercell in our DFT code, 2 runs (80 atoms): 130 to 170 s each on 16 vCPUs (Intel Xeon)."]}